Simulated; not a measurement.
{"formula": "Hf3ZrBN3", "space_group": "Pm-3m", "property": "electric field gradients and quadrupole couplings", "method": {"name": "r²SCAN", "program": "dft", "known_error": "In our tests on 74 crystals, 83 quadrupole couplings of various elements lay typically 10% from the measured ones, and within 25% four times in five, though small ones can be far off."}, "notes": ["The gradients are for atoms at rest. Vzz is the tensor's principal value of largest size. A coupling is the size of eQVzz/h, for the isotope's tabulated quadrupole moment Q (Stone, IAEA, INDC(NDS)-0833, 2021).", "Spin–orbit coupling is left out, which can move the gradients at and beside Hf. In our tests it moved some heavy elements' by next to nothing, and Bi's in Bi₂Se₃ by over half."], "caution": "Some of these results are doubtful; see the notes after them.", "values": {"sites": {"Hf": {"Vzz_1e21_V_per_m2": -25.9, "asymmetry": 0.0, "isotope": "177Hf", "quadrupole_coupling_size_MHz": 2109, "highest_NQR_line_MHz": 452}, "Zr": {"Vzz_1e21_V_per_m2": 0.0}, "B": {"Vzz_1e21_V_per_m2": 0.0}, "N": {"Vzz_1e21_V_per_m2": 0.19, "asymmetry": 0.0, "Vzz_axis": "along ⟨100⟩ (towards a neighbouring Zr)", "isotope": "14N", "quadrupole_coupling_size_MHz": 0.096, "highest_NQR_line_MHz": 0.072}}}, "structure": {"cell": {"a": 4.608}, "sites": [["Hf", "3c", 0, 0.5, 0.5], ["Zr", "1a", 0, 0, 0], ["B", "1b", 0.5, 0.5, 0.5], ["N", "3d", 0.5, 0, 0]], "relaxed_in": "r²SCAN", "starting_structure": "a calculated one, made by putting other elements into a structure from the Materials Project or the Crystallography Open Database and relaxing it with the learned potential PET-OMat"}, "ground_state": {"method": "r²SCAN", "program": "dft", "energy_above_hull_meV_per_atom": 8, "magnetic_order": "none"}, "notes_on_the_results": {"notes": ["At N, a coarser mesh of k-points changes the gradient by 9%.", "Among the atoms of N, Vzz lies along 3 different directions.", "By Löwdin's projections, N's p orbital along the axis of Vzz holds 1.41 electrons, and the two across it 1.42 each on average. These counts move charge from anions to cations, so they compare only between sites with like neighbours, and to about 0.03 electron. In our tests an imbalance of under 0.2 electron followed the gradient poorly.", "At Hf, a coarser mesh of k-points may change the gradient by up to a quarter, or by 0.04 × 10²¹ V/m² where it is small."]}, "run_times": {"this_property": ["r²SCAN single point with electric field gradients, 2 runs (8 atoms): 15 s (2,048 k-points) and 26 s (4,394 k-points) on 4 vCPUs (AMD EPYC).", "r²SCAN single point (8 atoms, 11×11×11 k-mesh): 14 s on 4 vCPUs (AMD EPYC).", "Together these used 3.7 vCPU-minutes."]}}